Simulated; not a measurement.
{"formula": "Ca2InBiN", "space_group": "P4/mmm", "property": "Bader charges", "method": {"name": "r²SCAN, with Bader's analysis of the density", "program": "our DFT code", "known_error": "In our tests on over 100 crystals, our DFT code's and VASP's mean charges of an element differed by 0.01 e in the median, and by about 0.3 e at most, in perchlorates, where our DFT code's match a calculation with all the electrons."}, "notes": ["A Bader charge is not an oxidation state: in a salt it's usually smaller, and in an alloy it also counts how the atoms share the space.", "Our own script averages the atoms' charges, and gives any maximum of the density on a bond between two like atoms of a non-metal or metalloid to those atoms.", "Electrons between the atoms, as in an electride, count as an atom's unless the density has a maximum there.", "The values leave out spin–orbit coupling."], "values": {"mean_charges_e": {"Ca": 1.41, "In": 0.47, "Bi": -1.56, "N": -1.73}, "mean_basin_volumes_Å3": {"Ca": 13.9, "In": 23.9, "Bi": 45.3, "N": 16.9}}, "structure": {"cell": {"a": 4.934, "c": 4.683}, "sites": [["Ca", "2e", 0, 0.5, 0.5], ["In", "1a", 0, 0, 0], ["Bi", "1c", 0.5, 0.5, 0], ["N", "1b", 0, 0, 0.5]], "relaxed_in": "r²SCAN", "starting_structure": "a calculated one from the Alexandria database"}, "ground_state": {"method": "r²SCAN", "program": "our DFT code", "energy_above_hull_meV_per_atom": 90, "magnetic_order": "none"}, "run_times": {"this_property": ["Our DFT code, r²SCAN single point with Bader charges (5 atoms, 768 k-points): 14 s on 4 vCPUs (AMD EPYC)."]}}